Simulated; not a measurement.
{"formula": "VPO4", "space_group": "Cmcm", "property": "relaxed structure and formation energy", "method": {"name": "r²SCAN+U (U = 1 eV on V)", "program": "dft", "known_error": "On oxides and halides with a U in our tests, it missed measured formation enthalpies by 0.03 eV per atom and volumes by 1% on average. Its competing phases and elements may have used any of our builds. Put on one zero, their energies agreed within 0.13 meV per atom in nine of ten, but about one magnetic run in fifty ended in another state."}, "notes": ["A learned potential took the relaxation's first steps, and DFT finished it. No distortion of lower symmetry was looked for, except any that an order of spins or orbitals brings, so the crystal may be unstable against one.", "The hull is built from a list of measured and predicted phases of these elements, in the same method. Most of those were relaxed by a learned potential and then loosely by DFT, which in a few left the potential's cell as it was.", "The energies of the metals with a U, and of O₂, F₂ and Cl₂, each have a shift that is fitted to measured formation enthalpies.", "A label such as O1 counts that element's sites, in the structure's order.", "The formation energy is relative to V's fitted energy, black P (measured enthalpies usually start from red P or else from white P, which lies higher) and O₂'s fitted energy.", "Its gap is called direct or indirect in the zone of the magnetic cell, which is twice as large as the crystal's primitive cell and folds its bands.", "In our tests on oxides, the gap in r²SCAN with a U missed measured ones by 0.5 eV on average, and was about as often too wide as too narrow.", "r²SCAN+U can choose the wrong magnetic order, or give one to a crystal that really has none."], "caution": "Some of these results are doubtful; see the notes after them.", "structure": {"cell": {"a": 5.25, "b": 7.811, "c": 6.296}, "sites": [["V", "4a", 0, 0, 0], ["P", "4c", 0, 0.3504, 0.25], ["O", "8f", 0, 0.2438, 0.0483], ["O", "8g", 0.2431, 0.4659, 0.25]], "relaxed_in": "r²SCAN+U (U = 1 eV on V)", "before_relaxation": {"source": "a measured one from the Crystallography Open Database", "space_group": "Cmcm", "cell": {"a": 5.232, "b": 7.774, "c": 6.285}, "sites": [["V", "4a", 0, 0, 0], ["P", "4c", 0, 0.351, 0.25], ["O", "8f", 0, 0.2449, 0.0489], ["O", "8g", 0.2437, 0.4681, 0.25]]}}, "values": {"formation_energy_eV_per_atom": -2.574, "energy_above_hull_meV_per_atom": 0, "band_gap_eV": 1.5, "gap_is_direct": false, "least_direct_gap_eV": 1.53, "density_g_per_cm3": 3.75, "volume_Å3_per_atom": 10.76, "magnetic_order": "antiferromagnetic", "kind_of_order_is_decided_in_this_method": true, "net_moment_μB_per_formula_unit": 0.0, "dimensions_of_bonding": 3, "is_polar": false, "nearest_neighbours_Å": {"P–O": 1.52, "V–O": 1.93}, "neighbours": {"V": "6 O (2 at 1.93 and 4 at 2.09 Å) [VO₆ octahedron, angles 80 to 100°]", "P": "4 O (2 at 1.52 and 2 at 1.56 Å)", "O1": "1 P at 1.52 Å and 1 V at 1.93 Å (P–O–V 132°)", "O2": "1 P at 1.56 Å and 2 V at 2.09 Å"}, "shortest_distances_of_other_pairs_Å": {"V–V": 3.15}, "lowest_mixture_of_other_formulas": [{"formula": "V4(P2O7)3", "space_group": "Pnma", "share_of_atoms": 0.646, "formation_energy_eV_per_atom": -2.512, "structure_is_from": "the Materials Project"}, {"formula": "V4O3(PO4)2", "space_group": "P-1", "share_of_atoms": 0.354, "formation_energy_eV_per_atom": -2.559, "structure_is_from": "our own calculations"}], "energy_above_that_mixture_meV_per_atom": -46}, "measured": ["Measured at an unlisted temperature: a = 5.232 Å, b = 7.774 Å and c = 6.285 Å (Glaum and Gruehn, Zeitschrift für Kristallographie 198, 41, 1992; COD 8103857). The relaxed volume is 1.0% larger. In the measured cell, the relaxed fractional coordinates put every atom within 0.02 Å of its measured place.", "The measured magnetic order is antiferromagnetic, doubling the 5.2 Å axis, antiparallel along the chains, at 2 K, by neutron diffraction, on a powder (Glaum et al., Journal of Solid State Chemistry, 1996).", "The measured ordered moment of its V atoms is 0.8 μB, at 2 K, by neutron diffraction, on a powder (Glaum et al., Journal of Solid State Chemistry, 1996).", "The measured Néel temperature is 25.5 K, into an incommensurate order, by neutron diffraction, on a powder (Glaum et al., Journal of Solid State Chemistry, 1996).", "The measured direction of the moments is along the 7.8 Å axis, at 2 K, by neutron diffraction, on a powder (Glaum et al., Journal of Solid State Chemistry, 1996).", "A real order can be non-collinear, or repeat over a longer distance than any of the few arrangements that are calculated.", "An ordered moment that is measured by neutrons includes the orbital part, and in an antiferromagnet is lowered by zero-point fluctuations of the spins, while a calculated one is the spin within a sphere.", "Measured: volume 10.65 Å³/atom (diffraction)."], "notes_on_the_results": {"notes": ["Through its 6 O, V shares edges with 2 V, and corners with 6 P. Through its 4 O, P shares corners with 6 V.", "Another structure of this formula, one from the Materials Project in space group Pnma, lies 8 meV per atom above the crystal.", "The relaxed crystal is itself among the listed phases, one from the Materials Project, and the Materials Project or the COD lists a sample in its space group.", "Occupations of the d shells' natural orbitals, out of 1 for each spin, with U = 1 eV on V: V, majority 0.99 × 2, 0.24, 0.19, 0.15 and minority 0.22, 0.17, 0.10, 0.07, 0.05.", "The electrons with a U may settle in several states, and this is the lowest that a search found in this cell."]}, "run_times": {"relaxation_and_ground_state": ["r²SCAN+U single point, 17 runs: from 4 s (12 atoms, 72 k-points, light settings) to 15 s (24 atoms, 24 k-points, spin-polarised, light settings) on 4 vCPUs, summing to 2.5 min.", "r²SCAN+U single point, 4 runs (24 atoms, spin-polarised): from 7 s (64 k-points, light settings) to 12 s (54 k-points, light settings) on 16 vCPUs (AMD EPYC), summing to 34 s.", "r²SCAN+U search for the lowest filling of the orbitals, 2 runs (spin-polarised, light settings): 9 s (24 atoms, 12 k-points) and 14 s (12 atoms, 3×3×3 k-mesh) on 4 vCPUs (AMD EPYC).", "r²SCAN+U relaxation, 2 runs (spin-polarised): 11 s (24 atoms, 36 k-points, 6 steps) and 13 s (12 atoms, 72 k-points, 7 steps) on 16 vCPUs (AMD EPYC).", "r²SCAN+U single point with band energies, 2 runs (24 atoms, 144 k-points, spin-polarised): 10 s (bands at 11 k-points) and 21 s (bands at 73 k-points) on 16 vCPUs (AMD EPYC).", "Together these used 35 vCPU-minutes."]}}